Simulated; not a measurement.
{"reaction": "LaCp2Cl → LaCp2 + Cl", "what": "Loss of Cl from chlorobis(cyclopentadienyl)lanthanum as a radical, in the gas", "ligands": {"Cp": "cyclopentadienyl"}, "about": "Each species is calculated as one uncharged molecule in vacuum, in its lowest form found, whatever its form in a real solid, liquid or vapour. Molecules are chosen to fill series, and some have never been made.", "series": ["Loss of Cl from MCp2Cl as a radical, in the gas", "Loss of X from LaCp2X as a radical, in the gas"], "method": {"program": "The DFT code, in Gaussian basis sets, with all electrons and scalar relativity (X2C).", "structures": "Shapes, conformers and spins were searched with the learned potential OrbMol-v2. The lowest few of each spin were then relaxed in PBE0-D3(BJ), which also gave the harmonic vibrations. That used x2c-TZVPPall on C and H, and the energies' basis on other atoms.", "energies": "Single points on those structures, each with a search for lower electronic states, in x2c-TZVPPall (quadruple zeta from K on) with added diffuse functions, and with no counterpoise correction. Open shells are unrestricted, and so is a singlet where that lowers it. Each species has the spin that is lowest in ωB97M-V, which is the main method. ωB97M(2) is a double hybrid. Its second-order term can fail badly for a partly filled d shell, above all in the first row.", "CCSD(T)": "On restricted Hartree–Fock orbitals, in x2c-TZVPPall, plus MP2's change on going to x2c-QZVPPall with added diffuse functions. Hf to Hg instead have cc-pwCVTZ-PP and cc-pwCVQZ-PP, with core potentials. The valence is correlated, with any shells just under it, and the rest is frozen. It isn't extrapolated to a complete basis.", "thermal_terms": "An ideal gas at 1 bar, of rigid rotors with PBE0-D3(BJ)'s unscaled harmonic vibrations. The entropy of modes under about 100 cm⁻¹ is damped by Grimme's formula. Only one conformer counts, so entropies and free energies of floppy molecules are rough. All the methods share these terms, and the spin–orbit shift.", "charges_and_bond_orders": "Intrinsic charges and spin populations come from the DFT code's own form of intrinsic atomic orbitals, and bond orders are Wiberg–Mayer indices in similar orbitals.", "spin_orbit_coupling": "Its shift is that of self-consistent two-component PBE0, in a triple-zeta basis with spin–orbit core potentials on heavy atoms. A light degenerate radical has its first-order lowering instead, and a free F, Cl or Br atom has its hydride's shift plus that lowering (an atom's from the DFT code's built-in PBE atom)."}, "check_against_measurements": "This reaction counts as unchecked, as the check had too few cases like it. On 30 measured transition metals' bond enthalpies (nearly all to F, Cl or methyl, and none of them to Zr or Hf), ωB97M-V is off by a mean of 18 kJ/mol (4.8%), and passes the marks that were set beforehand.", "check_of_the_search": "Of 139 random reactions that were searched again, with 2.5 times the effort and other random starts, 0 of 263 species and 2 of 32 saddles came out over 4 kJ/mol lower. The largest fall in a barrier was 41 kJ/mol (13%). The reaction enthalpies moved by a mean of 0.1 kJ/mol (0.04%). That leaves out 1 whose repeat hadn't ended.", "doubts": ["Some of these results are doubtful; see the notes after them."], "products_less_reactants": {"enthalpy_at_298_K_kJ_per_mol": {"ωB97M-V": 535.5, "PBE0-D3(BJ)": 515.5, "r²SCAN-D4": 518.2, "ωB97M(2)": 521.0, "CCSD(T)": 523.9}, "its_parts_kJ_per_mol": {"ωB97M-V electronic energy": 542.3, "spin–orbit shift": -3.9, "PBE0-D3(BJ) zero-point energy": -3.5, "heating to 298 K": 0.6}, "ωB97M-V_Gibbs_energy_at_1_bar_kJ_per_mol": {"298 K": 498, "500 K": 471, "700 K": 443}, "D3(BJ)_dispersion's_part_of_PBE0's_value_kJ_per_mol": 7.4}, "the_broken_bond_in_PBE0-D3(BJ)": {"ligand": "Cl", "distances_Å": {"La–Cl": 2.638}, "bond_order": 0.9, "relaxed_force_constant_N_per_m": 135, "ligand's_intrinsic_charge_e": -0.46, "ligand's_Bader_charge_e": -0.76, "electronic_energy_to_part_the_unrelaxed_fragments_kJ_per_mol": 525, "their_relaxation_afterwards_kJ_per_mol": {"the rest": -3, "the ligand": 0}}, "ceilings_on_the_rate": {"method": "A rough ceiling, as no path was searched: the equilibrium constant, times the rate at which the two products would rejoin if every collision of hard spheres 5 Å across did so, and at most kT/h. A barrier to rejoining, a change of spin or the need to line up makes the real rate lower, perhaps by powers of ten. It's the forward rate alone, in the high-pressure limit, so a small molecule at a reactor's pressure can be far slower, and a surface far faster. The rates aren't checked against measurements, and an error of 10 kJ/mol changes one 8-fold at 300 °C. The methods share their entropies, whose error can be tenfold too, and isn't in the spread.", "200 °C": {"log10_of_the_rate_per_s": {"ωB97M-V": -42.6, "PBE0-D3(BJ)": -40.4, "r²SCAN-D4": -40.7, "ωB97M(2)": -41.0, "CCSD(T)": -41.3}, "spread_across_methods_in_powers_of_ten": 2.2, "in_ωB97M-V": {"set_by": "the products' parting", "ΔH_kJ_per_mol": 535, "log10_of_the_prefactor_of_exp(−ΔH/RT)_per_s": 16.5}}, "300 °C": {"log10_of_the_rate_per_s": {"ωB97M-V": -32.2, "PBE0-D3(BJ)": -30.4, "r²SCAN-D4": -30.6, "ωB97M(2)": -30.9, "CCSD(T)": -31.2}, "spread_across_methods_in_powers_of_ten": 1.8, "in_ωB97M-V": {"set_by": "the products' parting", "ΔH_kJ_per_mol": 535, "log10_of_the_prefactor_of_exp(−ΔH/RT)_per_s": 16.6}}, "400 °C": {"log10_of_the_rate_per_s": {"ωB97M-V": -24.9, "PBE0-D3(BJ)": -23.4, "r²SCAN-D4": -23.6, "ωB97M(2)": -23.8, "CCSD(T)": -24.0}, "spread_across_methods_in_powers_of_ten": 1.6, "in_ωB97M-V": {"set_by": "the products' parting", "ΔH_kJ_per_mol": 535, "log10_of_the_prefactor_of_exp(−ΔH/RT)_per_s": 16.6}}}, "species": [{"species": "LaCp2Cl", "name": "chlorobis(cyclopentadienyl)lanthanum", "formula": "C10H10ClLa", "spin": "singlet", "starts_relaxed": {"by the learned potential": 32, "by DFT, until clearly higher": 1}, "in_PBE0-D3(BJ)": {"bonds_to_the_centre": [{"ligand": "Cp", "count": 2, "binds": "by 5 of its 5 possible donor atoms", "distances_Å": {"La–C": [2.784, 2.786, 2.788, 2.792, 2.796]}, "sum_of_those_bonds'_orders": 1.11, "ligand's_intrinsic_charge_e": -0.35}, {"ligand": "Cl", "count": 1, "distances_Å": {"La–Cl": 2.638}, "bond_order": 0.9, "relaxed_force_constant_N_per_m": 135, "ligand's_intrinsic_charge_e": -0.46}], "angles_degrees": {"Cl–La–Cp": [116], "Cp–La–Cp": [128]}, "centre's_charge_e": {"intrinsic": 1.17, "Bader": 1.95}, "dipole_moment_D": 3.27, "highest_filled_level_eV": -6.8, "orbital_gap_eV": 5.09, "zero_point_energy_kJ_per_mol": 440.2, "entropy_at_298_K_J_per_mol_K": 481, "strongest_harmonic_infrared_bands_[cm⁻¹,km/mol]": [[273, 57], [292, 80], [792, 344], [798, 77], [1039, 69]], "atoms_Å": "La 0.000 0.000 0.000; C -0.650 -1.645 2.160; C 0.309 -2.376 1.425; C 1.552 -1.726 1.558; C 1.360 -0.583 2.358; C -0.002 -0.538 2.734; H -1.698 -1.886 2.258; H 0.130 -3.298 0.888; H 2.489 -2.052 1.130; H 2.128 0.114 2.663; H -0.466 0.211 3.360; C 0.739 0.318 -2.669; C 0.865 1.603 -2.115; C 1.949 1.581 -1.210; C 2.501 0.284 -1.218; C 1.747 -0.501 -2.111; H 0.004 0.015 -3.401; H 0.235 2.452 -2.337; H 2.318 2.423 -0.641; H 3.356 -0.046 -0.648; H 1.933 -1.538 -2.357; Cl -2.476 0.886 -0.202"}}, {"species": "LaCp2", "name": "bis(cyclopentadienyl)lanthanum", "formula": "C10H10La", "spin": "doublet", "⟨S²⟩_in_ωB97M-V": 0.751, "starts_relaxed": {"by the learned potential": 32, "by DFT, until clearly higher": 2}, "in_PBE0-D3(BJ)": {"bonds_to_the_centre": [{"ligand": "Cp", "count": 1, "binds": "by 5 of its 5 possible donor atoms", "distances_Å": {"La–C": [2.745, 2.759, 2.76, 2.773, 2.783]}, "sum_of_those_bonds'_orders": 1.26, "ligand's_intrinsic_charge_e": -0.35}, {"ligand": "Cp", "count": 1, "binds": "by 5 of its 5 possible donor atoms", "distances_Å": {"La–C": [2.728, 2.752, 2.758, 2.793, 2.802]}, "sum_of_those_bonds'_orders": 1.25, "ligand's_intrinsic_charge_e": -0.35}], "angles_degrees": {"Cp–La–Cp": [129]}, "centre's_charge_e": {"intrinsic": 0.71, "Bader": 1.33}, "centre's_intrinsic_spin_population": 0.95, "dipole_moment_D": 2.79, "highest_filled_level_eV": -3.16, "orbital_gap_eV": 1.9, "zero_point_energy_kJ_per_mol": 436.6, "entropy_at_298_K_J_per_mol_K": 441, "strongest_harmonic_infrared_bands_[cm⁻¹,km/mol]": [[261, 32], [764, 126], [778, 149], [796, 33], [1033, 91]], "atoms_Å": "La 0.000 0.000 0.000; C 1.328 -2.401 0.289; C 1.629 -1.962 -1.016; C 0.455 -2.049 -1.793; C -0.576 -2.543 -0.972; C -0.040 -2.754 0.316; H 2.026 -2.481 1.109; H 2.596 -1.629 -1.365; H 0.362 -1.790 -2.837; H -1.592 -2.738 -1.283; H -0.574 -3.156 1.167; C 0.038 2.046 -1.839; C -0.129 2.722 -0.611; C 1.061 2.590 0.130; C 1.968 1.827 -0.629; C 1.338 1.495 -1.848; H -0.683 1.994 -2.641; H -1.011 3.268 -0.305; H 1.253 3.006 1.110; H 2.974 1.563 -0.339; H 1.782 0.935 -2.658"}}, {"species": "Cl", "name": "chlorine atom", "formula": "Cl", "smiles": "[Cl]", "spin": "doublet", "⟨S²⟩_in_ωB97M-V": 0.752}], "notes_on_the_results": {"doubts": ["CCSD(T) is unsure for LaCp2, whose T1 diagnostic is 0.070."]}, "run_times": ["search over shapes, conformers and spins, with the learned potential OrbMol-v2, 2 runs (21 to 22 atoms): 97 to 145 s each on 4 vCPUs (AMD EPYC).", "PBE0-D3(BJ) relaxations and vibrations, in the DFT code, 2 runs (21 to 22 atoms): 353 to 525 s each on 16 vCPUs (AMD EPYC).", "single points in four functionals, with PBE0's charges and bond orders, in the DFT code, 2 runs (21 to 22 atoms): 191 to 377 s each on 16 vCPUs (AMD EPYC).", "PBE0-D3(BJ) relaxations and vibrations, in the DFT code (1 atoms): 5 s on 4 vCPUs (Intel Xeon).", "single points in four functionals, with PBE0's charges and bond orders, in the DFT code (1 atoms): 7 s on 4 vCPUs (Intel Xeon).", "PBE0 single points without and with spin–orbit coupling, in the DFT code, 2 runs (21 to 22 atoms): 38 to 123 s each on 8 vCPUs (AMD EPYC).", "CCSD(T) in a triple-zeta basis, and MP2 in a quadruple-zeta one, in the DFT code (22 atoms): 46 s on one H200.", "CCSD(T) in a triple-zeta basis, and MP2 in a quadruple-zeta one, in the DFT code (21 atoms): 235 s on one H100.", "PBE0 single points without and with spin–orbit coupling, in the DFT code (2 atoms): 3 s on 4 vCPUs (AMD EPYC).", "CCSD(T) in a triple-zeta basis, and MP2 in a quadruple-zeta one, in the DFT code (1 atoms): 4 s on 4 vCPUs (AMD EPYC).", "PBE0-D3(BJ) single points of the two unrelaxed fragments, in the DFT code (21 atoms): 68 s on 8 vCPUs (AMD EPYC)."]}